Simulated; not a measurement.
{"formula": "Si", "space_group": "Fd-3m", "property": "the thermal expansion, the Grüneisen parameter, and the volume and bulk modulus when warm", "method": {"name": "quasi-harmonic phonons, starting from the crystal as relaxed in r²SCAN", "program": "The DFT code; the learned potential PET-OMAD; the learned potential PET-MAD; the learned potential PET-OMat", "settings": {"functional": "PBEsol", "axes": false}, "run_in": "PBEsol", "by_quantity": ["bulk modulus: PBEsol, Reuss's bound at 300 K, on the crystal relaxed again in that", "Grüneisen parameter, linear thermal expansion: PBEsol, quasi-harmonic to first order, at 300 K, on the crystal relaxed again in that", "heat capacity: PBEsol, quasi-harmonic to first order, at constant pressure, with the electrons' part, if any, at 300 K, on the crystal relaxed again in that", "mean linear thermal expansion: PBEsol, quasi-harmonic to first order, on the crystal relaxed again in that"], "in_general": "Phonons at a few wavevectors are calculated with the crystal pulled and pushed, after relaxing it in the chosen functional. Grüneisen's relation gives the expansion, at the volume of 0 K. Further anharmonicity and magnetic disorder are left out. For 50 simple crystals at 300 K, PBEsol and r²SCAN were typically 5–10% off measurement, and one time in ten a quarter off (Adachi, 2009; Corruccini and Gniewek, 1961; others). The DFT code gives the forces and stresses. Our own scripts take the compliance and the phonons by finite differences, and sum over the modes. Learned potentials, on structures that they relaxed, usually guide the choice of wavevectors and swelling.", "caveats": ["Learned potentials only chose its wavevectors and screened its stability.", "This first-order formula was chosen here over the full quasi-harmonic one because it matched measured expansions better, and this crystal may have been among those compared."]}, "caution": "Some of these results are doubtful; see the notes after them.", "values": {"mean_linear_thermal_expansion_at_300_K_by_PBEsol_in_10⁻⁶/K": 2.4, "mean_linear_thermal_expansion_from_300_to_1000_K_by_PBEsol_in_10⁻⁶/K": 3.4, "mean_Grüneisen_parameter_at_300_K_by_PBEsol": 0.4, "thermal_pressure_coefficient_at_300_K_by_PBEsol_in_MPa/K": 0.65, "Reuss_bulk_modulus_at_300_K_by_PBEsol_in_GPa": "92.1 (and 93.8 at 0 K without vibrations)", "heat_capacity_at_constant_pressure_at_300_K_by_PBEsol_in_J/(K·mol_of_atoms)": 20.0, "volume_at_300_K_with_vibrations_by_PBEsol_in_Å³_per_atom": "20.16 (and 20.05 without them)", "mean_linear_thermal_expansion_at_300_K_in_the_full_quasi-harmonic_approximation_by_PBEsol_in_10⁻⁶/K": 2.4, "share_of_the_positive_part_of_the_expansion_at_300_K_that_modes_with_a_negative_Grüneisen_parameter_cancel_by_PBEsol_in_%": 44}, "structure": {"origin_choice": 2, "cell": {"a": 5.444}, "sites": [["Si", "8a", 0.125, 0.125, 0.125]], "relaxed_in": "r²SCAN", "starting_structure": "a measured one from the Crystallography Open Database"}, "notes_on_the_results": {"notes": ["Thermal expansion, quasi-harmonic to first order, in the DFT code with PBEsol, after relaxing the crystal again in that method, to 20.05 Å³ per atom. The phonons are frozen waves at 6 special wavevectors, in supercells of up to 12 atoms, with the crystal pulled and pushed by up to 0.8%. The wavevectors were chosen by the learned potentials PET-OMAD and PET-MAD, which give 2.3 and 4.2 × 10⁻⁶/K for the mean coefficient, on structures that the potentials relaxed and DFT didn't. In our tests such a set typically missed a denser one's mean coefficient by 1%, and one time in ten by 4%.", "At 300 K the mean linear coefficient is 2.4 × 10⁻⁶/K. The mean coefficient is −0.7 at 100 K, 1.1 at 200 K, 3.0 at 400 K, 3.3 at 500 K, 3.6 at 700 K, 3.8 at 1000 K and 3.9 at 1300 K, and averages 3.4 from 300 to 1000 K. The modes and the stiffness are kept as at 0 K, so a real crystal's coefficient usually rises further when hot.", "At 300 K the coefficient is the mean Grüneisen parameter, 0.40, times the heat capacity, 1.65 J/(K cm³), over three times the bulk modulus, 92.3 GPa by Reuss's bound, all at the volume that zero-point motion gives at 0 K. The first two multiply to the thermal pressure coefficient, by which the pressure rises at fixed volume: 0.65 MPa/K. The full quasi-harmonic approximation, which lets the crystal soften as it swells and here, as a simplification, takes each frequency as a straight line in the strain, gives 2.4 × 10⁻⁶/K, and in insulators tends to overshoot.", "The lowest third of the modes, at 145 cm⁻¹ on average, have a Grüneisen parameter of −0.72, and add −1.7 × 10⁻⁶/K to the mean coefficient. For the middle third (356 cm⁻¹) those are 1.01 and 2.0, and for the highest (473 cm⁻¹) 1.29 and 2.1. In our test, a finer set of wavevectors typically moved such a parameter by under 0.1, but by up to 0.4, and a frequency by up to 6%.", "Modes with a negative Grüneisen parameter, which stiffen as the crystal swells, take 1.8 × 10⁻⁶/K from the mean coefficient, which is 44% of what the rest adds. They lie at 139 cm⁻¹ on average.", "Zero-point motion changes the static crystal's volume by +0.48%, and warming to 300 K by a further +0.05%, which makes 20.16 Å³ per atom. That takes the bulk modulus from the static crystal's 93.8 GPa to 92.1. The heat capacity at 300 K is 20.0 J/(K·mol of atoms) at constant volume, and 20.0 at constant pressure.", "The calculated modes' frequencies follow, in cm⁻¹ at the volume of 0 K, with each one's Grüneisen parameter under an even pressure in brackets. At q = (1/6, 1/6, 1/6), which stands for 7.4% of the zone: 2 × 72 (−0.40), 156 (1.04), 494 (1.00), 2 × 495 (1.07). At L, which stands for 3.7% of the zone: 2 × 105 (−1.89), 368 (0.35), 406 (1.61), 2 × 483 (1.23). At q = (1/2, 1/6, 1/6), which stands for 22.2% of the zone: 118 (−0.96), 147 (−0.15), 245 (0.94), 455 (1.18), 470 (1.26), 481 (1.14). At q = (1/2, 1/2, 1/6), which stands for 22.2% of the zone: 126 (−1.03), 166 (−0.23), 299 (0.78), 414 (1.28), 470 (1.27), 481 (1.28). At q = (5/6, 1/6, 1/6), which stands for 22.2% of the zone: 137 (−1.85), 179 (−0.75), 337 (1.05), 411 (1.14), 456 (1.46), 466 (1.39). At q = (5/6, 1/2, 1/6), which stands for 22.2% of the zone: 166 (−0.70), 199 (−0.41), 323 (0.90), 376 (1.34), 460 (1.40), 467 (1.43). Here q is in the reciprocal axes of the conventional cell.", "In DFT the crystal is stable at the wavevectors that were calculated, near the volume that zero-point motion gives it, and hasn't been tested elsewhere. It is stable throughout the zone in the learned potentials PET-OMAD, PET-MAD and PET-OMat, on structures that the potentials relaxed and DFT didn't. Left out are defects, melting and other changes of phase, and any anharmonicity beyond the modes' shift with strain."], "on_the_method": {"caveats": ["The wavevectors were chosen by the learned potentials PET-OMAD and PET-MAD, which give 2.3 and 4.2 × 10⁻⁶/K for the mean coefficient, on structures that the potentials relaxed and DFT didn't. In our tests such a set typically missed a denser one's mean coefficient by 1%, and one time in ten by 4%.", "For the middle third (356 cm⁻¹) those are 1.01 and 2.0, and for the highest (473 cm⁻¹) 1.29 and 2.1. In our test, a finer set of wavevectors typically moved such a parameter by under 0.1, but by up to 0.4, and a frequency by up to 6%."]}}, "run_times": {"this_calculation": ["PBEsol single point, 10 runs: from 1 s (2 atoms, 6×6×6 k-mesh) to 5 s (4 atoms, 660 k-points) on 4 vCPUs (Intel Xeon), summing to 20 s.", "PBEsol single point, 18 runs (12 atoms): from 5 s (264 k-points) to 16 s (294 k-points) on 16 vCPUs (Intel Xeon), summing to 3.1 min.", "PBEsol relaxation (2 atoms, 432 k-points, 4 steps): 3 s on 4 vCPUs (Intel Xeon).", "The learned potential PET-OMAD, relaxation, and quasi-harmonic phonons in supercells (2-atom unit cell): 29 s on 4 vCPUs (AMD EPYC).", "The learned potential PET-MAD, relaxation, and quasi-harmonic phonons in supercells (2-atom unit cell): 39 s on 4 vCPUs (AMD EPYC).", "The learned potential PET-OMat, relaxation, and quasi-harmonic phonons in supercells (2-atom unit cell): 29 s on 4 vCPUs (AMD EPYC).", "Together these used 57 vCPU-minutes."]}}